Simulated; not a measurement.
{"formula": "Ba2InO3F", "space_group": "P4/nmm", "property": "point defect", "of": {"defect": "Ba on In's site"}, "method": {"name": "r²SCAN supercell at one k-point, searched from several starting structures in PBEsol, relaxed in VASP, given its energies by single points in our DFT code, corrected for its size, and set against HSE06's band edges", "program": "VASP 6.6.1 for the supercells' structures, with our DFT code for their energies, our DFT code for the band edges and the permittivity, and pydefect 0.10.1 for the correction", "known_error": "This sort of defect wasn't checked systematically, but donors' levels deeper than 0.1 eV were 0.4 eV from measured ones on average, and anion vacancies' 0.6 eV, and localised holes were up to 0.8 eV too deep; formation energies were 0.5 eV off for Schottky and Frenkel pairs, nearly all in halides, and a like calculation of neutral oxygen vacancies was 0.8 eV off. All those tests but the oxygen vacancies' had VASP's energies for the supercells, and not our DFT code's. The cells weren't relaxed again in our DFT code, which would usually change the energies only slightly. A capture's relaxation and emission peak are more sensitive to that."}, "notes": ["Charges from +1 to −1 were calculated, in a supercell of 112 atoms whose images lie 11.8 Å apart. There, at one mean-value k-point, away from Γ, VASP relaxed ten defect structures with PBEsol, and then, with r²SCAN, the best at each charge that the defect held. A relaxation stops, often at its first step in the second functional, once it is predicted to gain under 4 meV more in the first or 8 meV in the second, and that gain is counted. One that runs out of steps may have up to 50 meV left. The size correction (after Kumagai and Oba) uses a static permittivity of 15 to 23 by axis.", "The remaining notes are on the crystal's structure and ground state.", "The gap in r²SCAN is typically 20 to 30% too narrow, by our tests."], "caution": "Some of these results are doubtful; see the notes after them.", "values": {"host_band_gap_eV": 3.62, "stable_charges": [0, -1], "further_charges_may_be_stable": true, "transition_levels": [{"charges": "0/-1", "above_valence_band_eV": 0.99, "below_conduction_band_eV": 2.63, "kind": "hole localised at the defect"}], "formation_energy_with_fermi_level_at_valence_band_top_eV": {"0": 2.4, "-1": 3.39}, "formation_energy_with_fermi_level_in_mid_gap_eV": 1.58, "growth_for_these_energies": {"favours_the_defect": "most", "chemical_potentials_from_elements_at_0_K_eV": {"Ba": -4.42, "In": -3.48}, "in_equilibrium_with": ["O₂ gas at 1000 K and 1 bar", "solid BaF₂ from the Materials Project", "solid BaO from the Materials Project"]}, "opposite_growth": {"chemical_potentials_from_elements_at_0_K_eV": {"Ba": -2.69, "In": 0.0}, "in_equilibrium_with": ["elemental In", "solid BaF₂ from the Materials Project", "solid BaIn₂O₄ from OQMD"], "adds_to_formation_energy_eV": 1.75}, "unpaired_electrons": {"0": 1, "-1": 0}, "capture_of_a_carrier": {"charge_before": 0, "captures": "electron", "zero_phonon_line_eV": 2.63, "relaxation_energy_eV": 0.75, "mean_phonon_energy_meV": 40, "huang_rhys_factor": null, "classical_barrier_to_nonradiative_capture_eV": 1.17, "emission_peak_if_radiative_eV": 1.88, "emission_width_at_300_K_eV": 0.51}}, "structure": {"origin_choice": 2, "cell": {"a": 4.178, "c": 13.923}, "sites": [["Ba", "2c", 0.25, 0.25, 0.1021], ["Ba", "2c", 0.25, 0.25, 0.3801], ["In", "2c", 0.25, 0.25, 0.7663], ["O", "2c", 0.25, 0.25, 0.9179], ["O", "4f", 0.75, 0.25, 0.2591], ["F", "2c", 0.25, 0.25, 0.5743]], "relaxed_in": "r²SCAN", "starting_structure": "a calculated one from the Materials Project"}, "ground_state": {"method": "r²SCAN", "program": "our DFT code", "energy_above_hull_meV_per_atom": 0, "magnetic_order": "none"}, "notes_on_the_results": {"notes": ["Aligned by the mean electrostatic potential, HSE06's valence-band top lies 0.61 eV below r²SCAN's, and its conduction-band bottom 0.21 eV above r²SCAN's, whose gap is 2.80 eV with the supercell's settings. Unless it is said below, a deep level stays put while those edges move, so its depth changes by that edge's shift.", "The formation energies and levels are from single points in our DFT code with r²SCAN, at the same k-point, on the structures that VASP relaxed: the perfect cell's and the defect's at charges of +1, 0 and −1, and also as the trapped hole distorts it. The elements' energies are our DFT code's too, as the chemical potentials are. The structures, the spins, the orbitals that decide which states count and the relaxation that follows a capture are VASP's. So are r²SCAN's own gap and band edges above.", "At the level (0/−1) the hole is localised on a single O (one with 6 Ba neighbours). Its energy is taken from the orbital that it empties, in the distorted cell with that orbital filled, since r²SCAN would spread it out, and moves with the valence-band top from r²SCAN to HSE06. It isn't known whether the defect can turn positive, since no starting structure put a second hole into the first one's distortion.", "At a charge of −1, it has 5 O at 2.45 to 2.55 Å and 1 F at 2.88 Å, where In had 5 O at 2.12 Å and 1 F at 2.67 Å, and lies 0.3 Å off the site, and 2 O atoms have moved 0.8 to 1.1 Å away from the defect's site. At a charge of 0 the defect has the localised hole. 66% of its orbital is on one O, with 20% in all on two Ba and 7% on another O, up to 4.5 Å away. The first O's 6 bonds to Ba, of 2.48 to 3.35 Å, change by between −0.08 and +0.22 Å. The O moves 0.19 Å relative to those neighbours. Farther out, two O at 3.63 to 4.21 Å move most, by 1.18 to 1.22 Å.", "At a charge of 0 the defect can capture an electron from the conduction-band bottom, which frees 2.63 eV. The atoms then move, and give 0.75 eV to phonons, so the emission peaks at 1.88 eV. Of that relaxation, 0.32 eV is the correction for the cell's size, mostly for the ions' polarisation beyond it. The motion and its forces are only those within the cell. By the forces that set off that motion, the phonons' mean energy is 40 meV, and so the Huang–Rhys factor is 19. That makes the band 0.41 eV wide at half its height in the cold, and 0.51 eV at 300 K. The two states' parabolas cross 1.2 eV up, which is the classical barrier to capture without light. Any error in HSE06's gap passes into these energies. Stiff modes rule the phonons' mean energy, and far softer ones may rule the atoms' motion, so that Huang–Rhys factor can't be trusted. In our tests in GaN, this method's emission peaks were 0.15 to 0.9 eV too low.", "These further numbers aren't settled. A state at a charge of +1 isn't counted, since this method can't put a further, loosely held hole on the same footing as the trapped first one. If it is counted, then by r²SCAN's own states, at +1, 0 and −1, without the trapped one, (+1/0) lies 0.30 eV above the valence-band top.", "F₂ and O₂ are taken as no richer than at 1000 K and 1 bar, and all else is at 0 K. With the Fermi level less than 0.23 eV below the conduction-band bottom its energy is below zero, so it would form until it had pushed the Fermi level back. The supercell's shape and volume were held, and the strain around this Ba reaches its images, so the formation energies may be too high or too low.", "Only the nearest neighbours are listed, so longer bonds may be left out. HSE06 often makes so wide a gap too narrow, by a few tenths of an eV or, in the widest, by over 2 eV, so levels may lie further from one edge or both than is given, and one just inside the true gap may be missed. The edges' error also passes into the formation energies of charged states, and of those with a shallow or localised carrier."]}, "run_times": {"this_property": ["Our DFT code, r²SCAN single point (14 atoms, 36 k-points): 6 s on 4 vCPUs (AMD EPYC).", "Our DFT code, HSE06 single point with band energies (14 atoms, 36 k-points, bands at 1 k-point): 43 s on 16 vCPUs (AMD EPYC).", "Our DFT code, r²SCAN single point with band energies (14 atoms, 147 k-points, bands at 4 k-points): 11 s on 4 vCPUs (AMD EPYC).", "Our DFT code, r²SCAN DFPT Γ-point phonons, permittivity and Born charges with their ground state (14 atoms, 36 k-points, further k-points of its own for the field's response): 23 s on 16 vCPUs (AMD EPYC).", "pydefect, finite-size charge corrections, 23 runs: 2 to 7 s each on 4 vCPUs (AMD EPYC), summing to 84 s.", "Our DFT code, r²SCAN single point, 5 runs (112 atoms, 1 k-point): from 2.8 min to 5.6 min (spin-polarised) on 4 vCPUs (Intel Xeon), summing to 19 min.", "Our DFT code, r²SCAN single point with band energies (14 atoms, 147 k-points, bands at 18 k-points): 43 s on 4 vCPUs (Intel Xeon).", "Its runs, timed or not, include those on the perfect crystal, and any on an element, but not those behind its hull of competing phases."]}}